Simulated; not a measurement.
{"formula": "Cu3NbSe2S2", "space_group": "Cmm2", "property": "spin–orbit splittings at the band edges", "method": {"name": "r²SCAN with spin–orbit coupling", "program": "dft", "known_error": "In our tests on 11 semiconductors with no atom heavier than tellurium, r²SCAN's split-off energies were typically 5% under the measured ones (in Carrier and Wei, arXiv:cond-mat/0403409), while its gaps are usually too narrow, and its spin splittings have had only one test against measurement (Sakano et al., arXiv:1205.3005)."}, "notes": ["The bands, and so the gap, were made self-consistent with spin–orbit coupling, with no atom moved.", "Coordinates of k are in the reciprocal axes of the conventional cell.", "The remaining notes are on the crystal's structure and ground state.", "r²SCAN puts Cu's and Ag's filled d levels too high, so such a compound's gap is typically 0.6 to 1.1 eV too narrow, and can close."], "values": {"r²SCAN_gap_without_the_coupling_eV": 1.63, "r²SCAN_gap_with_the_coupling_eV": 1.61, "valence_top_at": "near k = (0, 0.98, 0.5)", "conduction_bottom_at": "zone-boundary point k = (0, 0, 0.5)", "valence_spin_splitting_meV": 3, "valence_spin_splitting_coefficient_α_eV_Å": 0.1, "conduction_spin_splitting_meV": 0, "conduction_spin_splitting_coefficient_α_eV_Å": 0.07}, "structure": {"cell": {"a": 7.763, "b": 8.004, "c": 5.568}, "sites": [["Cu", "2a", 0, 0, 0], ["Cu", "4c", 0.25, 0.25, 0.4815], ["Nb", "2a", 0, 0, 0.4952], ["Se", "4d", 0.2585, 0, 0.7445], ["S", "4e", 0, 0.2344, 0.2519]], "relaxed_in": "r²SCAN", "starting_structure": "a calculated one from the Materials Project"}, "ground_state": {"method": "r²SCAN", "program": "dft", "energy_above_hull_meV_per_atom": 0, "magnetic_order": "none"}, "notes_on_the_results": {"notes": ["Without the coupling, the valence edge at the zone-boundary point k = (0, 1, 0.5) has three levels within 60 meV. With it, the second pair of levels there lies 40 meV lower than the first, and the third 80 meV lower. The closest fit to one threefold level has a split-off energy of 44 meV, with the reverse of the coupling's sign in p orbitals. That doesn't count as a value, since unrelated levels can fit so small an energy by chance.", "Without the coupling, the conduction edge isn't a threefold level that lies clear of the other bands, so it gets no split-off energy.", "Spins at the valence edge: the band's two branches lie 3.2 meV apart. The edge lies 0.016 Å⁻¹ from the zone-boundary point k = (0, 1, 0.5), where time reversal makes them meet, and under 1 meV higher than the band there. Near that point they part by 2αk, with a linear coefficient α of 0.10 eV Å along [0 1 0], under 0.05 along [1 0 0], and next to nothing at right angles to both. The spins keep mostly to one axis, along [1 0 0]. Their component along it makes up 98% of their squared length, with each direction of k weighted by its splitting squared. But the spin–orbit field that splits the branches keeps less to one axis than the spins do, since they follow it more fully along some axes than along others. The field's share, which is the largest α² over the sum of α² along α's three principal axes, is 87%, and counts as the overall share. Rashba's pattern makes up 65% of the spins' squared length, with the same weights.", "Spins at the conduction edge: the band's two branches lie within 1 meV of each other. Near the zone-boundary point k = (0, 0, 0.5) they part by 2αk, with a linear coefficient α of 0.07 eV Å along [1 0 0], under 0.05 along [0 1 0], and next to nothing at right angles to both. The spins turn the opposite way to k as k goes round the point, in Dresselhaus's pattern. Their component along any one axis makes up at most 78% of their squared length, with each direction of k weighted by its splitting squared. Rashba's pattern makes up 9% of the spins' squared length, with the same weights."]}, "run_times": {"this_property": ["r²SCAN+SOC single point with band energies (8 atoms, 48 k-points, with a search for the band edges over many further k-points): 20 s on 16 vCPUs (AMD EPYC)."]}}